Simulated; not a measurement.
{"formula": "GaN", "space_group": "P6_3mc", "property": "point defect", "of": {"defect": "As on Ga's site"}, "method": {"name": "DD-RSH-CAM supercell at one k-point, with the atoms relaxed from where r²SCAN left them after a search in PBEsol, and corrected for its size, with r²SCAN's changes of energy in a larger supercell of 140 atoms", "program": "VASP 6.6.1, with our DFT code for the band gap and the permittivities, and pydefect 0.10.1 for the correction", "known_error": "This sort of defect wasn't checked systematically, but donors' levels deeper than 0.1 eV were 0.4 eV from measured ones on average, and anion vacancies' 0.2 eV; those tests had no larger supercell and no relaxation in the hybrid. This method failed a later check on impurities of many sorts, though it would have passed without the cases in Ge. It missed 6 of 24 measured levels, and we allowed at most a fifth. With each missed one put at a band edge, it was off by 19% of the gap on average, and a guess of mid-gap by 28%. That leaves out 82 more, which it hadn't settled or hadn't been run for. Of the 17 in hosts other than Ge it missed 3, and was off by 14%, against that guess's 25%."}, "notes": ["Charges from +2 to 0 were calculated, in a supercell of 72 atoms whose images lie 9.5 Å apart. There, at one mean-value k-point, away from Γ, VASP relaxed eleven defect structures with PBEsol, and then, with r²SCAN, the best at each charge that the defect held. A relaxation stops, often at its first step in the second functional, once it is predicted to gain under 4 meV more in the first or 8 meV in the second, and that gain is counted. One that runs out of steps may have up to 50 meV left. The size correction (after Kumagai and Oba) uses a static permittivity of 9.6 to 10.6 by axis.", "Only the nearest neighbours are listed, so longer bonds may be left out.", "The remaining notes are on the crystal's structure and ground state.", "The gap in r²SCAN is typically 20 to 30% too narrow, by our tests."], "caution": "Some of these results are doubtful; see the notes after them.", "structure": {"cell": {"a": 3.183, "c": 5.183}, "sites": [["Ga", "2b", "1/3", "2/3", 0], ["N", "2b", "1/3", "2/3", 0.3768]], "relaxed_in": "r²SCAN", "starting_structure": "a calculated one from the Materials Project"}, "values": {"host_band_gap_eV": 3.63, "stable_charges": null, "transition_levels": [{"charges": "+2/0", "above_valence_band_eV": null, "below_conduction_band_eV": null}]}, "ground_state": {"method": "r²SCAN", "program": "our DFT code", "energy_above_hull_meV_per_atom": 0, "magnetic_order": "none"}, "notes_on_the_results": {"notes": ["VASP then relaxed the perfect cell and three of the defect's structures in DD-RSH-CAM, on the same lattice. The perfect cell's atoms hardly moved. The valence-band top is the perfect cell's highest level, moved by r²SCAN's step from its k-point to the true top, and the gap of 3.6 eV is DD-RSH-CAM's by our DFT code. DD-RSH-CAM's share of exact exchange falls from 100% at short range to 18% at long range, which is the inverse of the crystal's electronic permittivity, and is half way between at 0.3 Å.", "With r²SCAN, VASP also relaxed the states that are stable or nearly so in a larger supercell, of 140 atoms whose images lie 12.2 Å apart, and corrected them likewise. That changed their energies by −0.13 eV at +2 and +0.04 eV at 0. DD-RSH-CAM wasn't run in that cell, and its energies at those charges are given the same changes.", "As the Fermi level rises through the gap, the defect's charge seems to go from +2 to 0. (+2/0) isn't settled: at a charge of +1, the search for a trapped electron found only one that has at most a quarter of its orbital on any one atom, and whose depth this method can't give. Such a carrier can still be a small polaron that one atom shares with its neighbours. By r²SCAN or r²SCAN+rVV10, with the self-interaction taken out, most that we examined had over two thirds of their orbital on seven atoms. Whatever that state's energy, the charges +2 and 0 cross 3.33 eV above the valence-band top and 0.30 eV below the conduction-band bottom. The charge of 0 may not be stable at all, since the state at a charge of +1 may lie lower. No negative state was found to be stable in the gap.", "Counting from the valence-band top, the study from r²SCAN's energies, in HSE06's gap of 3.2 eV, has (+2/0) unsettled at 2.67 eV. Not all of that study's levels are settled.", "At a charge of +2, it has 4 N at 1.82 Å, where Ga had 4 N at 1.95 Å. At a charge of 0, it has 3 N at 1.91 Å, where Ga had 4 N at 1.95 Å (of which 1 N is now 2.76 Å away), and one N atom has moved 0.8 Å away from the defect's site.", "The defect's own relaxation in DD-RSH-CAM gained 0.03 eV at +2 and 0.04 eV at 0.", "No run was made at a negative charge, since the search stops where PBEsol shows no level of the defect's own for more electrons, so such a state isn't ruled out.", "These further numbers aren't settled. A state at a charge of +1 isn't counted, since a carrier is held only weakly or loosely, and a distortion that wasn't calculated might trap it. If it is counted, then by DD-RSH-CAM's own states, at +2, +1 and 0, (+2/+1) lies 0.03 eV inside the conduction band, and the uncounted state at a charge of +1 misses being stable by 0.33 eV.", "No functional gave this defect settled charges or levels, so there are none to compare.", "Across a series of dopants on Ga's site in this crystal, r²SCAN, HSE06 and DD-RSH-CAM mostly agree on the trend of the levels that all three give as values. Among 13 dopants, 24 pairs of those levels have the same charges and lie at least 5% of the gap apart in some functional, and all three put 23 of these pairs in the same order. That leaves out any level that one of them doesn't settle, on which they may agree less. On whether a dopant can turn positive, negative, both or neither anywhere in the gap, they agree for 11 of the 13 whose stable charges all three give."]}, "run_times": {"this_property": ["Our DFT code, r²SCAN DFPT permittivity and Born charges with their ground state (4 atoms, 486 k-points, further k-points of its own for the field's response): 12 s on 4 vCPUs (Intel Xeon).", "Our DFT code, RPA@r²SCAN dielectric matrix at one q-point with its ground state (4 atoms, 18 k-points, 408 empty bands, 150 eV screening cutoff): 4 s on 4 vCPUs (AMD EPYC).", "Our DFT code, DD-RSH-CAM single point (4 atoms, 245 k-points): 9 s on 16 vCPUs (AMD EPYC).", "Our DFT code, r²SCAN single point (4 atoms, 245 k-points): 5 s on 4 vCPUs (AMD EPYC).", "Our DFT code, HSE06 single point (4 atoms, 245 k-points): 9 s on 16 vCPUs (AMD EPYC).", "Our DFT code, r²SCAN single point with band energies (4 atoms, 486 k-points, bands at 4 k-points): 3 s on 4 vCPUs (AMD EPYC).", "Our DFT code, r²SCAN DFPT Γ-point phonons, permittivity and Born charges with their ground state (4 atoms, 486 k-points, further k-points of its own for the field's response): 17 s on 4 vCPUs (AMD EPYC).", "pydefect, finite-size charge corrections, 15 runs: 2 to 4 s each on 4 vCPUs (AMD EPYC), summing to 35 s.", "Its runs, timed or not, include those on the perfect crystal, and the semilocal search for the defect's structures."]}}